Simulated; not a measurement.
{"material": "amorphous Ge₄₂As₂₇Se₃₁", "nominal_atomic_percent": {"As": 27.0, "Ge": 42.0, "Se": 31.0}, "how_its_cells_were_made": "A learned potential (a NEP) cooled 6 melts of about 100 atoms (starting temperature 1200 K) at 0.7 K/ps, under 0.3 GPa, and another, PET-MAD, annealed them. VASP, in r²SCAN+rVV10 without spin, then relaxed each glass's atoms and volume at 0 K. The melts were cooled under a load, which was chosen to bring six trial glasses near their measured densities. So fast a quench leaves more disorder than a real glass has, and the composition may really crystallise or unmix.", "cell": "Number 2 of 6. One cell's values scatter about the glass's.", "atoms_in_the_cell": {"As": 28, "Ge": 43, "Se": 32}, "structure": {"method": "A learned potential's quench, last relaxed in r²SCAN+rVV10 by our DFT code.", "cubic_cell_side_angstrom": 13.857, "positions_angstrom": {"As": [[3.55, 3.4, 0.28], [11.36, 6.62, 10.27], [11.24, 4.51, 13.2], [0.1, 5.04, 0.99], [9.46, 10.79, 3.85], [2.99, 10.81, 9.25], [4.14, 7.46, 0.79], [9.73, 10.38, 9.67], [4.56, 8.9, 8.99], [4.48, 0.75, 3.53], [10.6, 8.3, 11.92], [12.8, 9.37, 11.44], [10.67, 7.81, 6.69], [13.07, 2.99, 4.19], [3.62, 10.04, 12.42], [12.76, 12.63, 6.2], [5.64, 8.59, 2.3], [11.46, 0.7, 7.27], [4.63, 11.69, 10.91], [9.13, 11.44, 7.54], [9.6, 7.85, 1.79], [13.49, 9.87, 5.46], [9.46, 5.05, 9.98], [3.14, 12.12, 7.2], [12.19, 10.66, 9.39], [7.77, 6.78, 9.61], [1.83, 11.62, 3.46], [10.8, 3.19, 1.35]], "Ge": [[1.28, 13.85, 11.16], [9.25, 6.15, 3.61], [0.74, 13.42, 4.69], [7.23, 6.0, 7.38], [7.29, 4.61, 0.03], [2.0, 5.93, 12.09], [7.16, 7.86, 5.76], [6.52, 10.12, 10.15], [5.14, 8.96, 6.58], [4.63, 3.59, 8.47], [5.39, 11.41, 6.55], [9.79, 8.0, 8.93], [8.71, 4.27, 2.07], [12.29, 11.48, 12.68], [4.09, 12.36, 2.52], [6.39, 1.35, 2.13], [8.59, 1.79, 11.71], [2.84, 2.1, 2.26], [6.78, 6.8, 3.54], [12.04, 4.89, 2.77], [2.89, 8.12, 10.79], [8.26, 12.15, 13.41], [11.07, 6.92, 0.01], [1.63, 3.49, 4.12], [9.03, 4.23, 12.21], [2.02, 11.91, 12.83], [5.89, 2.6, 0.09], [2.1, 10.46, 5.61], [12.64, 9.05, 7.59], [7.5, 2.58, 8.34], [12.87, 2.64, 6.65], [3.9, 5.3, 1.84], [2.44, 2.98, 9.45], [11.62, 13.47, 11.14], [13.39, 0.86, 3.07], [11.27, 9.67, 2.43], [1.04, 1.75, 7.81], [7.61, 9.34, 0.87], [5.81, 6.51, 13.19], [10.88, 12.71, 4.54], [0.08, 6.15, 6.48], [6.62, 11.39, 3.0], [9.08, 9.52, 5.94]], "Se": [[3.67, 13.15, 0.23], [3.28, 8.41, 5.24], [7.88, 13.27, 1.83], [0.52, 7.56, 8.32], [13.31, 1.22, 12.01], [1.66, 5.68, 2.76], [6.38, 3.76, 10.08], [10.41, 10.85, 0.25], [3.22, 1.38, 11.02], [1.97, 4.71, 6.21], [11.56, 13.44, 2.36], [6.87, 11.99, 8.4], [0.57, 13.46, 8.84], [7.18, 8.32, 12.54], [12.05, 4.8, 7.2], [9.99, 0.3, 12.97], [7.72, 2.66, 3.55], [6.44, 0.91, 12.32], [0.19, 11.57, 0.45], [9.84, 0.82, 5.51], [13.52, 7.61, 4.57], [4.42, 5.98, 11.25], [5.53, 1.67, 7.33], [2.27, 1.14, 5.79], [9.06, 1.14, 9.41], [8.47, 4.06, 6.71], [13.35, 7.36, 0.61], [0.78, 1.5, 1.19], [5.07, 5.08, 3.87], [0.97, 4.61, 10.32], [4.86, 5.61, 7.25], [6.58, 12.79, 5.07]]}}, "density": {"method": "The volume that VASP's r²SCAN+rVV10 gave after the learned potential's quench.", "known_error": "It was about 4% under the measured density in 32 chalcogenide glasses and films.", "g_per_cm3": 4.84}, "thermal_conductivity": {"method": "Calculated by the harmonic theory of Allen and Feldman, in r²SCAN+rVV10 without spin, by our plane-wave PAW DFT code. That relaxed the cell's atoms again at its volume, to 0.003 eV/Å, and found its force constants by perturbation theory, at 300 eV and Γ. They were interpolated to 4×4×4 wavevectors, with the long-ranged forces of the Born charges. A mode's diffusivity sums its couplings to the others by the heat flux, and we gave that sum's delta function a Gaussian's standard deviation of 0.46 meV, which is four spacings of the lower half of the modes. The modes have Bose–Einstein statistics, and the structure is frozen at every temperature. Anharmonicity, the long free paths of sound waves, any electrons' heat and a film's interfaces are left out.", "known_error": "It usually reads low, and it failed its check on changes. For about 35 chalcogenide glasses and films at room temperature, it gave a median of about 0.75 of the measured value, and 0.6 to 1.15 for eight in ten. Most bulk selenides read about 0.7, as did Ge₂Sb₂Te₅, the best-measured film, while one laboratory's films and two Te-rich glasses mostly read high. It followed the changes among bulk Ge–Ga–Se glasses, but among like tellurides it did worse than assuming none. Other temperatures are unchecked, and many such glasses soften or crystallise below 600 K.", "at_300_k_w_per_m_k": 0.199, "along_x_y_and_z_at_300_k_w_per_m_k": [0.204, 0.201, 0.193], "by_temperature_w_per_m_k": {"100 K": 0.175, "150 K": 0.189, "200 K": 0.195, "250 K": 0.198, "300 K": 0.199, "400 K": 0.201, "500 K": 0.202, "600 K": 0.202}}, "dielectric_response": {"method": "Perturbation theory in r²SCAN+rVV10 by our DFT code, on one shifted k-point, with the ions' part from the harmonic modes at Γ. One soft mode can dominate that part in a cell.", "known_error": "These weren't checked against measurements, and defect levels in a quenched cell's gap can inflate them. In 99 chalcogenide cells the electronic constant was a median 6% above that of a method in VASP, and the static one 9%. In this cell, the program warned that the k-points may be too few for this response.", "electronic_dielectric_constant": 12.6, "static_dielectric_constant": 23.1, "mean_born_charges_e": {"As": -0.53, "Ge": 1.68, "Se": -1.8}}, "run_times": ["r²SCAN+rVV10 relaxation, perturbation theory with a field and Allen–Feldman sums in our DFT code (103 atoms): 1,037 s on 16 vCPUs (AMD EPYC)."]}